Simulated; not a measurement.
{"material": "amorphous C₃₉H₃₄Si₂₇ at 1.795 g/cm³", "family": "covalent amorphous films", "design": {"base": "Si", "second": "C", "second_percent": 39, "third": "H", "third_percent": 34, "fourth": null, "fourth_percent": 0, "packing": 77}, "nominal_atomic_percent": {"C": 39.0, "H": 34.0, "Si": 27.0}, "method": "One cell of this glass, which learned potentials quenched from the melt and DFT then relaxed. One cell's values scatter about the glass's. Springs hindered gas molecules from forming while it was hot, and where there is Si they also hinder any O from bonding to C or H. The density is an input. So fast a quench leaves far more dangling bonds than a real film has, and the composition may really crystallise or unmix. VASP then calculated the cells in r²SCAN+rVV10 at one k-point, without spin. A cell counts as relaxed if no force is over 0.15 eV/Å. A learned potential proposes how the ions follow a strain or a field, and directions in which it slides are pinned. That can leave one cell's modulus a fifth too high. The moduli are Voigt's averages, an upper bound. Neighbours are counted within 0.4 Å of the sum of their covalent radii but not across four-membered rings, and their means are over the atoms other than hydrogen. The mean bond length averages each kind of bond's median, and leaves out bonds to hydrogen. The formation energy is from the elements' crystals and molecules, whose runs had their own cutoff and k-meshes, with no correction. The electrons' responses are plain r²SCAN's. The spectrum is of independent electrons on a finer mesh, with the empty bands raised by HSE06's shift. The index is at 633 nm, from ε∞ in a finite field, with that spectrum's dispersion. A defect's absorption can pull a cell's index below √ε∞.", "check_against_measurements": {"summary": "Against measurements on deposited films, at their measured densities, this method's mean error, and its root-mean-square error in a change, were: Young's modulus 15% high and 31% (9 cases, and 4 with no value); index 31% high and 76% (10 cases, and 7 with no value); dielectric constant κ 4% low and 23% (13 cases, and 1 with no value). Over amorphous materials of all sorts, they were 1% high and 2% for 50 bond lengths, and 1% high and 13% for 53 coordination numbers. The index did no better than predicting no change. No formation energy or thermal conductivity was compared.", "properties": {"Young's modulus": {"bar": "missed, with an error in a change of 31%, against a bar of 22% and 143% for predicting no change", "least_change_taken_as_resolved": "37%"}, "dielectric constant κ": {"bar": "missed, with an error in a change of 23%, against a bar of 15% and 40% for predicting no change", "least_change_taken_as_resolved": "27%"}, "mean bond length": {"bar": "missed, with an error in a change of 2.7% among films, against a bar of 2% and 22% for predicting no change", "least_change_taken_as_resolved": "4%"}, "mean coordination number": {"bar": "missed, with an error in a change of 13% (15% among films), against a bar of 10% and 69% for predicting no change", "least_change_taken_as_resolved": "17%"}}, "failed": {"refractive index": "an error in a change of 76%, against a bar of 3.5% and 18% for predicting no change"}}, "atoms_in_the_cell": {"C": 51, "H": 44, "Si": 35}, "density_g_per_cm3": 1.795, "youngs_modulus_gpa": 104.498, "mean_coordination": 3.919, "mean_bond_length_angstrom": 1.888, "formation_energy_ev_per_atom": 0.041, "pressure_gpa": -5.072, "bulk_modulus_gpa": 50.088, "shear_modulus_gpa": 45.343, "failures": [], "structure_from_the_learned_potential": {"cubic_cell_side_angstrom": 11.49, "positions_angstrom": {"C": [[0.176, 0.197, 10.69], [1.538, 11.488, 8.278], [6.042, 2.613, 0.323], [1.38, 9.231, 10.608], [4.764, 0.167, 8.367], [3.217, 0.338, 11.021], [0.214, 5.003, 6.41], [1.101, 7.423, 8.247], [7.352, 2.858, 4.261], [9.867, 1.589, 5.125], [9.504, 8.209, 3.637], [9.601, 4.952, 4.268], [3.443, 5.822, 7.075], [3.247, 8.971, 6.626], [9.995, 9.305, 9.012], [5.089, 6.553, 0.302], [6.802, 10.054, 4.743], [5.915, 5.435, 8.925], [5.813, 2.076, 10.398], [9.814, 0.804, 8.371], [7.531, 7.494, 9.985], [0.351, 0.918, 0.553], [4.224, 8.202, 9.135], [0.708, 10.53, 7.348], [10.381, 11.028, 2.83], [0.559, 8.447, 5.324], [6.087, 5.232, 5.893], [10.267, 6.545, 10.115], [8.844, 6.131, 1.35], [0.269, 3.188, 9.148], [7.605, 11.087, 3.789], [10.076, 2.67, 2.364], [6.802, 9.226, 7.723], [3.967, 9.728, 3.375], [7.385, 0.758, 6.498], [9.745, 7.278, 6.896], [8.569, 6.533, 6.865], [5.965, 10.445, 10.464], [8.65, 3.573, 6.872], [9.475, 10.141, 6.008], [1.571, 4.005, 8.864], [6.289, 7.804, 7.167], [3.703, 10.198, 6.232], [5.008, 0.915, 4.548], [7.034, 1.883, 9.437], [9.745, 9.11, 0.499], [7.108, 7.041, 3.887], [5.438, 2.905, 6.947], [7.416, 10.299, 2.368], [8.927, 0.769, 0.347], [7.521, 10.513, 10.397]], "H": [[3.335, 5.779, 5.978], [10.966, 1.637, 5.159], [11.341, 3.501, 10.11], [6.317, 1.838, 1.04], [9.853, 5.567, 9.843], [6.734, 3.314, 3.48], [4.144, 6.012, 0.331], [3.434, 3.18, 4.979], [10.64, 5.048, 3.915], [10.982, 3.47, 8.431], [8.032, 5.432, 1.113], [6.342, 10.356, 2.138], [4.993, 7.433, 0.94], [1.139, 0.46, 1.158], [2.411, 6.681, 10.531], [0.502, 3.961, 6.197], [11.217, 6.332, 10.618], [3.933, 8.646, 3.516], [11.081, 3.069, 2.563], [8.098, 1.355, 0.763], [2.862, 1.359, 11.201], [0.86, 7.487, 4.896], [0.892, 9.211, 4.614], [0.689, 1.945, 0.371], [5.856, 5.924, 0.754], [4.408, 9.92, 2.396], [2.256, 3.393, 8.261], [2.939, 10.1, 3.368], [5.65, 9.811, 11.297], [3.284, 11.363, 0.518], [5.128, 3.08, 0.696], [7.503, 2.853, 9.223], [6.831, 3.37, 0.345], [2.119, 4.185, 9.792], [4.654, 1.138, 3.533], [3.169, 1.453, 6.509], [6.273, 4.647, 9.594], [9.678, 3.301, 1.563], [1.678, 9.199, 0.178], [5.451, 5.144, 5.003], [0.45, 5.541, 5.487], [0.773, 10.963, 6.336], [5.165, 2.811, 9.9], [9.756, 5.53, 1.229]], "Si": [[6.874, 1.118, 4.645], [8.045, 9.143, 9.267], [8.43, 0.692, 9.955], [7.313, 6.547, 8.331], [9.007, 7.331, 11.322], [10.159, 9.35, 2.347], [10.172, 8.483, 5.405], [5.564, 7.002, 10.049], [4.912, 10.513, 4.795], [8.351, 10.497, 0.639], [8.742, 6.452, 3.272], [7.049, 3.662, 5.985], [10.311, 0.961, 1.602], [0.048, 1.239, 9.102], [9.203, 3.035, 3.993], [4.322, 7.58, 7.341], [7.004, 6.796, 5.684], [10.699, 7.587, 8.574], [2.299, 7.894, 9.679], [3.201, 0.085, 7.418], [9.713, 4.898, 6.192], [4.325, 2.217, 5.672], [5.318, 9.827, 8.806], [1.402, 8.783, 6.955], [1.536, 5.601, 7.706], [6.165, 1.374, 7.785], [1.797, 10.992, 10.106], [7.531, 8.763, 3.606], [9.497, 11.338, 4.409], [9.034, 1.761, 6.835], [5.042, 4.778, 7.377], [10.317, 10.572, 7.65], [10.966, 9.809, 10.627], [4.879, 0.468, 10.22], [7.585, 10.343, 6.39]]}}, "structure_relaxed_by_dft": {"cubic_cell_side_angstrom": 11.49, "positions_angstrom": {"C": [[0.169, 0.19, 10.706], [1.537, 0.0, 8.28], [6.023, 2.596, 0.32], [1.378, 9.213, 10.591], [4.773, 0.149, 8.338], [3.209, 0.349, 10.985], [0.214, 4.989, 6.409], [1.087, 7.411, 8.235], [7.349, 2.854, 4.259], [9.881, 1.584, 5.133], [9.504, 8.2, 3.625], [9.596, 4.956, 4.273], [3.434, 5.791, 7.092], [3.248, 8.952, 6.618], [9.997, 9.306, 9.016], [5.071, 6.678, 0.321], [6.802, 10.044, 4.748], [5.906, 5.43, 8.954], [5.8, 2.084, 10.38], [9.804, 0.799, 8.373], [7.515, 7.497, 9.995], [0.366, 0.931, 0.561], [4.214, 8.204, 9.111], [0.703, 10.533, 7.336], [10.388, 11.02, 2.82], [0.564, 8.444, 5.312], [6.078, 5.231, 5.919], [10.244, 6.536, 10.106], [8.869, 6.142, 1.362], [0.266, 3.171, 9.138], [7.612, 11.076, 3.782], [10.105, 2.659, 2.396], [6.814, 9.22, 7.731], [3.969, 9.739, 3.367], [7.402, 0.752, 6.488], [9.735, 7.273, 6.896], [8.552, 6.528, 6.884], [5.961, 10.441, 10.481], [8.647, 3.589, 6.879], [9.483, 10.119, 6.011], [1.566, 3.996, 8.861], [6.301, 7.795, 7.167], [3.708, 10.177, 6.214], [5.004, 0.898, 4.563], [7.034, 1.88, 9.433], [9.746, 9.096, 0.488], [7.093, 7.042, 3.884], [5.447, 2.887, 6.956], [7.412, 10.265, 2.353], [8.943, 0.767, 0.356], [7.525, 10.514, 10.385]], "H": [[3.337, 5.725, 5.992], [10.984, 1.635, 5.161], [11.328, 3.48, 10.105], [6.274, 1.798, 1.029], [9.801, 5.567, 9.821], [6.729, 3.306, 3.473], [4.134, 6.121, 0.389], [3.442, 3.158, 4.984], [10.636, 5.072, 3.92], [10.978, 3.452, 8.413], [8.123, 5.371, 1.11], [6.342, 10.358, 2.112], [4.95, 7.611, 0.883], [1.164, 0.482, 1.167], [2.433, 6.652, 10.499], [0.495, 3.94, 6.193], [11.196, 6.295, 10.605], [4.013, 8.647, 3.441], [11.119, 3.004, 2.668], [8.113, 1.365, 0.762], [2.854, 1.385, 11.111], [0.876, 7.491, 4.868], [0.878, 9.232, 4.613], [0.686, 1.965, 0.365], [5.857, 6.106, 0.823], [4.367, 10.028, 2.389], [2.258, 3.393, 8.246], [2.917, 10.044, 3.411], [5.649, 9.818, 11.328], [3.263, 11.423, 0.509], [5.11, 3.075, 0.692], [7.499, 2.852, 9.189], [6.828, 3.342, 0.367], [2.117, 4.179, 9.793], [4.639, 1.131, 3.552], [3.119, 1.483, 6.527], [6.242, 4.664, 9.664], [9.782, 3.326, 1.584], [1.67, 9.191, 0.167], [5.429, 5.127, 5.036], [0.454, 5.528, 5.482], [0.749, 10.97, 6.319], [5.152, 2.826, 9.88], [9.836, 5.619, 1.253]], "Si": [[6.875, 1.104, 4.629], [8.052, 9.138, 9.265], [8.432, 0.693, 9.957], [7.304, 6.532, 8.349], [8.993, 7.33, 11.321], [10.173, 9.34, 2.327], [10.169, 8.459, 5.392], [5.55, 7.036, 10.046], [4.932, 10.502, 4.79], [8.357, 10.497, 0.636], [8.731, 6.448, 3.281], [7.038, 3.655, 5.981], [10.319, 0.965, 1.611], [0.033, 1.227, 9.114], [9.206, 3.038, 4.004], [4.328, 7.554, 7.321], [6.985, 6.796, 5.667], [10.685, 7.59, 8.583], [2.303, 7.879, 9.66], [3.195, 0.076, 7.407], [9.723, 4.896, 6.182], [4.327, 2.19, 5.689], [5.327, 9.815, 8.809], [1.396, 8.779, 6.953], [1.529, 5.595, 7.709], [6.186, 1.356, 7.778], [1.785, 10.98, 10.107], [7.547, 8.76, 3.609], [9.51, 11.324, 4.414], [9.041, 1.761, 6.841], [5.037, 4.754, 7.406], [10.315, 10.567, 7.651], [10.957, 9.799, 10.633], [4.883, 0.462, 10.207], [7.599, 10.331, 6.386]]}}, "run_times": ["melt and quenches on learned NEPs in LAMMPS, and an anneal on PET-MAD-S 1.6, 6 runs (129 to 130 atoms): 3,461 to 10,067 s each on 4 vCPUs (AMD EPYC, Intel Xeon).", "r²SCAN+rVV10 relaxation in VASP, 6 runs (129 to 130 atoms): 638 to 1,032 s each on 16 vCPUs (AMD EPYC, Intel Xeon).", "r²SCAN response to a field in VASP, 3 runs (129 to 130 atoms): 870 to 2,394 s each on 16 vCPUs (AMD EPYC, Intel Xeon).", "r²SCAN response to a field in VASP (again, by damped steps, as the Born charges had missed their sum rule), 3 runs (129 to 130 atoms): 2,387 to 9,871 s each on 16 vCPUs (AMD EPYC).", "r²SCAN+rVV10 force constants in VASP, 3 runs (129 to 130 atoms): 828 to 962 s each on 16 vCPUs (AMD EPYC).", "r²SCAN+rVV10 elastic constants in VASP, 6 runs (129 to 130 atoms): 1,174 to 1,395 s each on 16 vCPUs (AMD EPYC).", "HSE06 levels in VASP, 4 runs (129 to 130 atoms): 115 to 771 s each on 16 vCPUs (AMD EPYC, Intel Xeon).", "r²SCAN optical spectrum in VASP, 4 runs (129 to 130 atoms): 459 to 1,254 s each on 16 vCPUs (AMD EPYC).", "r²SCAN response to a field in VASP, with no result: 132 s on 16 vCPUs (AMD EPYC)."]}